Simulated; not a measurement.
{"formula": "Ba2Pd4GaSn", "space_group": "P-3m1", "property": "plasma frequency and Fermi velocity", "method": {"name": "r²SCAN", "program": "The DFT code and BoltzTraP2 26.3.1", "known_error": "In our tests on 28 metals, its plasma frequencies missed the measured ones by 13% in the median and were mostly too high, most of all in the magnets Fe and FeSn, at 1.7 and 2.6 times the measured."}, "notes": ["BoltzTraP2 interpolated the bands from 2234 irreducible k-points. The sums over the Fermi surface are at 300 K, without spin–orbit coupling. The plasma frequency is Drude's, unscreened. All electrons are taken to have one mean free path λ, which isn't calculated. Correlations that make electrons heavier are left out."], "structure": {"cell": {"a": 4.537, "c": 11.197}, "sites": [["Ba", "2d", "1/3", "2/3", 0.2459], ["Pd", "2d", "1/3", "2/3", 0.5468], ["Pd", "2d", "1/3", "2/3", 0.9615], ["Ga", "1a", 0, 0, 0], ["Sn", "1b", 0, 0, 0.5]], "relaxed_in": "r²SCAN", "starting_structure": "a calculated one from the Open Quantum Materials Database"}, "values": {"plasma_frequency_eV": 4.87, "rms_fermi_velocity_1e5_m_per_s": 6.61, "resistivity_times_mean_free_path_1e-16_ohm_m2": 14.8, "lowest_plasma_frequency_eV": 0.91, "highest_plasma_frequency_eV": 5.92, "resistivity_times_mean_free_path_along_best_axis_1e-16_ohm_m2": 10.1, "resistivity_times_mean_free_path_along_worst_axis_1e-16_ohm_m2": 252}, "ground_state": {"method": "r²SCAN", "program": "dft", "energy_above_hull_meV_per_atom": 51, "magnetic_order": "none"}, "notes_on_the_results": {"notes": ["The plasma frequency is 5.92 eV in the ab plane and 0.91 along c, with a root mean square of 4.87. On their own k-mesh, these sums have 0.52 states per eV and atom at the Fermi level.", "The resistivity times λ is 10.1 × 10⁻¹⁶ Ω m² in the ab plane and 252 along c, with a harmonic mean of 14.8."]}, "run_times": {"this_property": ["r²SCAN single point with band energies (8 atoms, 243 k-points, bands at 54 k-points): 18 s on 4 vCPUs (AMD EPYC).", "r²SCAN single point with band energies, 9 runs (8 atoms, 243 k-points): from 8 s (bands at 119 k-points) to 26 s (bands at 1,117 k-points) on 16 vCPUs (AMD EPYC), summing to 2.4 min.", "BoltzTraP2, band interpolation and Boltzmann transport, 5 runs (8 atoms, 5 bands): from 7 s (54 irreducible k-points) to 40 s (2,234 irreducible k-points) on 4 vCPUs (Intel Xeon), summing to 74 s.", "Together these used 45 vCPU-minutes."]}}